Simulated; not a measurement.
{"formula": "NaCrTi2O6", "space_group": "C2/c", "property": "effective masses", "method": {"name": "r²SCAN+U without spin–orbit coupling or phonons, as the bare bands' conductivity masses, averaged over each edge's carriers at 300 K", "program": "The DFT code and BoltzTraP2 26.3.1"}, "notes": ["A carrier's mass is the harmonic mean over directions.", "The distance to the next band is the least at one k-point, among the states within 0.1 eV of the edge.", "The moments are held in their order, which a real crystal may have lost at 300 K. Another order, even of nearly the same energy, can halve or double a heavy mass.", "Values are capped at 50 mₑ. A heavier mass is only rough, and the interpolation's noise can make it far too light.", "These masses can depend strongly on the U, and with the same U two codes differed by a quarter in one of our tests. Real carriers in such a crystal may hop as small polarons, which are left out.", "The remaining notes are on the crystal's structure and ground state.", "In our tests on oxides, the gap in r²SCAN with a U missed measured ones by 0.5 eV on average, and was about as often too wide as too narrow.", "r²SCAN+U can choose the wrong magnetic order, or give one to a crystal that really has none."], "caution": "Some of these results are doubtful; see the notes after them.", "values": {"electron_mass_mₑ": 6.8, "electron_masses_by_direction_mₑ": {"along b": 4.8, "at 17° from c": 6.6, "at 17° from the normal to the bc plane": 12}, "electron_density_of_states_mass_mₑ": 9.4, "effective_density_of_conduction_states_at_300_K_per_cm3": 7.2e+20, "distance_to_the_next_conduction_band_of_its_spin_eV": 0.0, "hole_mass_mₑ": 30, "hole_masses_by_direction_mₑ": {"at 2° from c": 12, "along b": "over 50", "at 2° from the normal to the bc plane": "over 50"}, "hole_density_of_states_mass_mₑ": 20, "effective_density_of_valence_states_at_300_K_per_cm3": 2.2e+21, "distance_to_the_next_valence_band_of_its_spin_eV": 0.0}, "structure": {"cell": {"a": 10.82, "b": 8.95, "c": 5.498, "beta": 112.21}, "sites": [["Na", "4e", 0, 0.2001, 0.25], ["Cr", "4e", 0, 0.5743, 0.25], ["Ti", "8f", 0.2253, 0.1048, 0.8364], ["O", "8f", 0.097, 0.4163, 0.1406], ["O", "8f", 0.1502, 0.0225, 0.5033], ["O", "8f", 0.1498, 0.2887, 0.7772]], "relaxed_in": "r²SCAN+U (U = 1 eV on Cr and 1.4 eV on Ti)", "starting_structure": "a calculated one from the Open Quantum Materials Database"}, "ground_state": {"method": "r²SCAN+U", "program": "dft", "energy_above_hull_meV_per_atom": 43, "magnetic_order": "antiferromagnetic"}, "notes_on_the_results": {"notes": ["Holes: 12.5 mₑ at 2° from c, 88 along b and 130 at 2° from the normal to the bc plane, with a harmonic mean of 30.2. Their density-of-states mass, with all bands and valleys, is 19.6 mₑ. At the edge's own wavevector, the next band of its spin lies 0.10 eV lower. Among the states within 0.1 eV of the edge, that vertical distance falls to zero.", "The magnetic cell is twice as large as the crystal's primitive cell. That folds the bands, so the next band can be the same one, brought from another wavevector."], "on_the_method": {"known_error": "We have no test on magnets or on bands as narrow as its electrons' and holes', whose masses depend strongly on the functional and the U, and whose real carriers often hop as small polarons."}}, "run_times": {"this_property": ["r²SCAN+U single point with band energies, 8 runs (40 atoms, 84 k-points, spin-polarised): from 28 s (bands at 1 k-point) to 3.5 min (bands at 254 k-points) on 16 vCPUs, summing to 16 min.", "BoltzTraP2, band interpolation and Boltzmann transport (40 atoms, 32 bands, 526 irreducible k-points): 11 s on 4 vCPUs (AMD EPYC).", "Together these used 4.2 vCPU-hours."]}}